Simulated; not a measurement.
{"fragment": "cyclo[C(CH3)CH2CH2CHCHCH]", "formula": "C7H10", "face": "Mo(110)", "about": "Part of a network of reactions for the thermal atomic layer deposition of Mo on itself. The slab was cut from the crystal at rev-vdW-DF2's lattice (a = 3.149 Å), and is 6.7 Å thick, with its lowest 50% of atoms held. In rev-vdW-DF2's tests of this slab with Cl, CO and an adatom, a finer k-mesh than the energies' moved an energy of adsorption by up to 0.03 eV (1.5%), a wider cell (where the site was the same) by 0.02 eV (0.8%), and more held layers by 0.02 eV (0.9%), where the percentages are of those energies' mean size. ", "method": "Plane-wave PAW DFT. rev-vdW-DF2 made the structures and vibrations, from starts that learned potentials proposed, and r²SCAN+rVV10, optB88-vdW and RPBE are single points on those structures. optB88-vdW is close kin to rev-vdW-DF2, so their agreement shows little, and RPBE has no dispersion, so it binds large fragments too weakly. A star marks what is adsorbed. Each fragment is alone in its cell on a clean face, where a film that grows is crowded and rough. Energies are electronic, with no zero-point energy unless they say so. The slab is Mo64, with its lowest 32 atoms held, in a cell of 1.12 nm² by 25 Å, with a dipole correction. Its k-mesh is 2×2 shifted for structures and 3×3 for energies, which are extrapolated from a Gaussian smearing of 0.2 eV. Each energy had a search for lower electronic states. rev-vdW-DF2's also tested for a magnet, and the other methods have spin only where it found one. Free molecules and solids were relaxed in rev-vdW-DF2 too, in cells and meshes of their own, and each method has one cutoff for them and the slab. Atoms count as bonded within 1.22 times the sum of their covalent radii plus 0.1 Å, and hollows of different stacking aren't told apart. Wavenumbers are with the slab held still, so by the reduced mass the stretch of a bond to one of its atoms is too low, by up to about half where that atom is much the lighter.", "search": "The learned potential PET-MAD relaxed 112 starts, which were made by docking it at random sites. It then tried 96 changes to the lowest. Another learned potential relaxed 144 more starts. DFT relaxed 5 of the proposed structures.", "known_errors": ["Against 9 binding energies of H, O and small molecules on Ru, Rh and Ir, derived from measurements, the mean absolute error was 0.33 eV (29% of the mean size) in rev-vdW-DF2, 0.49 (43%) in r²SCAN+rVV10, 0.33 (29%) in optB88-vdW and 0.29 (25%) in RPBE. In rev-vdW-DF2, all of them were too strong. RPBE's error is mostly that of NH₃ and two alkanes, which it binds too weakly or not at all. In rev-vdW-DF2, 7 differences between them of over 0.2 eV (0.61 on average) were 25% off, and 100% had the right sign. So rev-vdW-DF2 missed our pass mark (0.2 eV and 25%, with differences under 50% off and 85% right in sign). Trends between faces are barely tested. No measured case had a halogen, a precursor or a large ligand, or was on Mo or a compound.", "A random 75 early fragments were searched again, about three times as hard and from another seed. In rev-vdW-DF2 that found a state over 0.1 eV lower (3% of a mean formation energy) in 6 of them, by at most 0.8 eV. The larger ones among them had had about 50 to 65 starts on PET-MAD, where later ones have 112."], "first_starts_that_became_something_else_on_PET-MAD": {"cyclo[C(CH3)CCHCHCH2CH2]* + H*": 6, "cyclo[C(CH3)CH2CH2CCHCH]* + H*": 3, "cyclo[C(CH3)CH2CH2CHCCH]* + H*": 3, "cyclo[C(CH)(CH3)CH2CH2CHCH]*": 3, "others": 8}, "adsorption_energy_eV": {"reaction": "cyclo[C(CH3)CH2CH2CHCHCH](g) → cyclo[C(CH3)CH2CH2CHCHCH]*", "rev-vdW-DF2": -2.61, "r²SCAN+rVV10": -2.94, "optB88-vdW": -2.42, "RPBE": -0.74, "range": "2.20 eV, 101% of their mean size (0.52 eV without RPBE)", "signs": "agree"}, "formation_energy_eV": {"reaction": "7 CH4(g) → cyclo[C(CH3)CH2CH2CHCHCH]* + 9 H2(g)", "rev-vdW-DF2": 4.38, "r²SCAN+rVV10": 4.97, "optB88-vdW": 4.52, "RPBE": 7.13, "range": "2.75 eV, 52% of their mean size (0.59 eV without RPBE)", "signs": "agree"}, "desorption": {"about": "Whole, by detailed balance with an ideal gas, assuming that every collision sticks with no barrier, on 15 sites a nm². It may react sooner. The adsorbate's atoms vibrate harmonically on a rigid slab, with imaginary modes and those under 50 cm⁻¹ raised to that, which understates the entropy of what is loosely bound.", "°C": [200, 300, 400], "rev-vdW-DF2_zero_point_change_on_adsorbing_eV": -0.11, "free_energy_of_adsorption_at_10_Pa_eV": {"rev-vdW-DF2": [-1.26, -0.96, -0.66], "r²SCAN+rVV10": [-1.59, -1.29, -0.99], "optB88-vdW": [-1.07, -0.77, -0.47], "RPBE": [0.61, 0.91, 1.21]}, "log10_rate_constant_per_s": {"rev-vdW-DF2": [-9.5, -4.5, -1.1], "r²SCAN+rVV10": [-13.0, -7.5, -3.6], "optB88-vdW": [-7.5, -2.9, 0.3], "RPBE": [10.4, 11.9, 12.9], "range": [23.4, 19.4, 16.5], "range_without_RPBE": [5.5, 4.6, 3.9]}}, "in_rev-vdW-DF2": {"bonded": "C to 1 Mo (×3); C to 2 Mo; C to 3 Mo; H to 1 Mo", "bonds_to_the_slab_Å": {"C5–Mo(s)": [2.21], "C6–Mo(s)": [2.38, 2.52], "C8–Mo(s)": [2.14], "C10–Mo(s)": [2.49, 2.52, 2.54], "C12–Mo(s)": [2.51], "H13–Mo(s)": [1.94]}, "own_bonds_Å": {"C1–C5": 1.52, "C5–C6": 1.49, "C6–C8": 1.46, "C8–C10": 1.48, "C10–C12": 1.53, "C12–H13": 1.17, "C5–C15": 1.53, "C12–C15": 1.53}, "bader_charge_e": -1.04, "bader_charges_e": {"C1": 0.02, "C5": -0.19, "C6": -0.29, "C8": -0.21, "C10": -0.33, "C12": -0.04, "C15": 0.06}, "work_function_eV": {"clean": 4.84, "with_it": 4.02}, "d_band_centre_of_the_bonded_atoms_when_clean_eV": -0.21, "largest_move_of_a_slab_atom_Å": 0.14, "wavenumbers_cm-1": "84 113 144 193 211 235 267 290 340 359 445 462 514 583 677 684 715 799 817 875 923 957 963 986 1013 1043 1081 1087 1140 1172 1194 1216 1237 1260 1281 1308 1343 1383 1415 1428 1595 2201 2708 2737 2781 2852 2865 2949 2951 2984 3049", "poses_and_their_eV_above_it_on_the_structures_mesh": [["C to 1 Mo (×3); C to 2 Mo; C to 3 Mo; H to 1 Mo", 0.0], ["C to 1 Mo (×3); C to 2 Mo; C to 3 Mo; H to 1 Mo (×2)", 0.02], ["C to 1 Mo (×3); C to 3 Mo; C to 2 Mo; H to 1 Mo", 0.12], ["C to 1 Mo (×3); C to 2 Mo (×2); H to 1 Mo", 0.13]], "structure_Å": "C1 0.00 0.00 2.98; H2 -0.90 -0.36 2.43; H3 -0.07 1.10 3.05; H4 -0.09 -0.42 4.00; C5 1.29 -0.45 2.32; C6 1.32 -1.90 1.98; H7 0.38 -2.46 2.25; C8 2.56 -2.65 2.15; H9 2.58 -3.58 2.72; C10 3.81 -1.89 1.92; H11 4.70 -2.49 2.22; C12 3.84 -0.48 2.54; H13 4.16 0.43 1.89; H14 4.66 -0.44 3.28; C15 2.51 -0.06 3.15; H16 2.42 -0.54 4.15; H17 2.51 1.03 3.32; Mo(s) 1.39 -0.21 0.12; Mo(s) 2.36 -2.77 0.02; Mo(s) 4.19 -0.23 0.07; Mo(s) 5.15 -2.81 0.04"}, "run_times": ["a search for a fragment's poses with the learned potential PET-MAD (81 atoms): 719 s on 16 vCPUs (AMD EPYC).", "relaxations with a learned potential, and not DFT (81 atoms): 9 s on one shared H100.", "rev-vdW-DF2 relaxation of a slab, 6 runs (64 to 81 atoms): 29 to 293 s each on 16 vCPUs (AMD EPYC).", "rev-vdW-DF2 single point on a slab, with a search for lower electronic states, 3 runs (64 to 81 atoms): 20 to 541 s each on 16 vCPUs (AMD EPYC).", "r²SCAN+rVV10 single point on a slab, with a search for lower electronic states, 2 runs (64 to 81 atoms): 166 to 232 s each on 16 vCPUs (AMD EPYC).", "optB88-vdW single point on a slab, with a search for lower electronic states, 2 runs (64 to 81 atoms): 41 to 95 s each on 16 vCPUs (AMD EPYC).", "RPBE single point on a slab, with a search for lower electronic states, 2 runs (64 to 81 atoms): 45 to 72 s each on 16 vCPUs (AMD EPYC).", "rev-vdW-DF2 force constants of an adsorbate by finite differences in the DFT code, 3 runs (81 atoms): 646 to 1,000 s each on 16 vCPUs (AMD EPYC)."]}